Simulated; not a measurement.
{"formula": "MgCd4S5", "space_group": "R3m", "property": "vacancy", "of": {"defect": "Mg vacancy", "charge": 0}, "method": {"name": "r²SCAN+rVV10 supercell, relaxed in a fixed cell", "program": "dft", "known_error": "In 25 pure metals the vacancy's energy was 0.3 eV from the measured one on average and up to 1.1 eV off, and five vacancies other than O's in compounds with a gap were 0.2 to 1.1 eV too low; no alloy or metallic compound was checked, and of magnetic compounds only two oxides, whose O vacancies were 0.3 and 0.9 eV too high."}, "notes": ["It is in a supercell of 70 atoms that repeats every 10.9 Å.", "In the compound the chemical potential of Mg is at most its element's, and wherever it is lower, the vacancy costs less by as much.", "Only the neutral defect was calculated, though in a crystal with a gap a charged one may cost less.", "The remaining notes are on the crystal's structure and ground state.", "The gap in r²SCAN+rVV10 is typically 20 to 30% too narrow, by our tests."], "caution": "Some of these results are doubtful; see the notes after them.", "values": {"formation_energy_with_its_atom_put_in_its_element_eV": 6.18, "element_as": "hcp Mg (space group P6_3/mmc)", "change_of_net_moment_muB": 0.0}, "structure": {"cell": {"a": 4.108, "c": 50.325}, "sites": [["Mg", "3a", 0, 0, 0], ["Cd", "3a", 0, 0, 0.2], ["Cd", "3a", 0, 0, 0.398], ["Cd", "3a", 0, 0, 0.6008], ["Cd", "3a", 0, 0, 0.7991], ["S", "3a", 0, 0, 0.1497], ["S", "3a", 0, 0, 0.3476], ["S", "3a", 0, 0, 0.5506], ["S", "3a", 0, 0, 0.7488], ["S", "3a", 0, 0, 0.9515]], "relaxed_in": "r²SCAN+rVV10", "starting_structure": "a calculated one from the Alexandria database"}, "ground_state": {"method": "r²SCAN+rVV10", "program": "dft", "energy_above_hull_meV_per_atom": 16, "magnetic_order": "none"}, "notes_on_the_results": {"notes": ["With no atom moved, it would take 6.78 eV in a run without spin, and perhaps far less with spin.", "Relaxing moves the nearest atoms: 4 S by between 0.84 Å inwards and 0.04 Å outwards. That counts only the distance from the site, and the whole move is up to 1.40 Å. The only distance that shortens by 0.4 Å or more, to under 3.6 Å, is S–S, from 3.95 to 2.13 Å.", "The crystal's gap in r²SCAN+rVV10 is 1.77 eV, and the vacancy leaves no level deep in it, and no free electrons or holes. Its filled levels lie up to about 0.1 eV above the valence band.", "A learned potential (PET-OMat) gave DFT its first guess, and found no other low minimum by pushing the atoms around this vacancy. Two further starting structures for DFT had a new bond between two of the vacancy's anions. One of those gave the lowest form. Also relaxed: the same site from its first guess, 0.32 eV higher (its largest move is S's 0.17 Å); the same site from a starting structure with bonded anions, 0.41 eV higher (its largest move is S's 1.05 Å and its shortest new contact is S–S at 2.12 Å)."]}, "run_times": {"this_property": ["The learned potential PET-OMat, relaxations of a supercell with a vacancy (69 atoms, 1 defect position): 37 s on 16 vCPUs (AMD EPYC).", "r²SCAN+rVV10 relaxation in a fixed cell, 5 runs (4 k-points): from 34 s (69 atoms, 5 steps) to 77 s (69 atoms, 12 steps) on 16 vCPUs (AMD EPYC), summing to 4.4 min.", "r²SCAN+rVV10 single point, 11 runs (69 atoms): from 26 s (4 k-points) to 2.7 min (4 k-points, spin-polarised) on 16 vCPUs (AMD EPYC), summing to 11 min.", "r²SCAN+rVV10 single point, 2 runs (10 atoms): 14 s (28 k-points) and 25 s (84 k-points) on 4 vCPUs (AMD EPYC).", "Together these used 4.4 vCPU-hours.", "Its runs, timed or not, include those on the perfect crystal, but not any shared ones behind its element's energy."]}}